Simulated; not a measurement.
{"case": "H as an interstitial at the interface of SiO₂ on Si(111), abrupt model", "method": "The results below are calculated by density functional theory, and not measured. Each follows the name of its functional. The learned potential PET-MAD relaxed 325 starting structures. From its lowest, the roomiest holes and displacements of the best, r²SCAN in our DFT code (PAW, 500 eV, Gaussian smearing of 0.1 eV) relaxed 44 to 0.02 eV/Å on a shifted 3×3 k-mesh, and gave the listed sites' values on 6×6. The slab has a dipole correction. Its two ends are held, at the distance that PET-MAD's relaxation or else the clean cell gave, unless r²SCAN's stress across it was over 0.3 GPa and so reset that. HSE06, also in our DFT code, ran on the whole cell at r²SCAN's structures. Its value is its difference from r²SCAN on 3×3, added to r²SCAN's. Taking that on 2×2 instead moves the energies and shifts that are given by up to 0.01 eV. For the lower density, only each region's lowest site, and any undistorted rival of a distorted one, were relaxed again by r²SCAN in a wider cell, with spin where they had it and values on 3×3. The meshes leave a change of under about 0.03 eV between the densities unresolved. A site has spin only where a moment is given, but HSE06 also allows it on the others that have no wide gap. Nothing has spin–orbit coupling.", "check_against_measurements": "This method failed its check against measurements: at Si/SiO₂, r²SCAN missed six segregation energies from silicon's interior by 0.46 eV (root mean square), binding all five donors and acceptors 0.4 to 0.5 eV too weakly, and HSE06 did no better. Four energies that involve the oxide's interior put the dopant 2.5 to 4.6 eV too high there, and five potential steps missed measured changes in the band offset, mostly at unknown densities of dopant, by 1.06 eV, against 0.64 eV for guessing no change. No measurement tested the offsets themselves, which site is lowest, or any interface but SiO₂ on Si and on SiC.", "numerical_checks": "In 13 cases at insulators, r²SCAN single points in VASP came within 0.06 eV of our DFT code's for one segregation energy each and any shift, and a finer k-mesh moved those by up to 0.03 eV. A longer search found one lower site for that energy, of N by 0.18 eV, and a form of Se in Si that only a dense sheet can take.", "limits": "This is one ordered interface at 0 K, with one dopant atom in each cell. It has no steps, dislocations, vacancies, clusters or second phases, which can dominate a real sample, and nothing tests whether so much of the dopant would dissolve.", "interface": "Calculated figures here are r²SCAN's, unless another method is named. The slab has 30 Å of Si(111), at r²SCAN's lattice constant (a = 5.444 Å), under 14 Å of SiO₂. The oxide is one small network of SiO₄ tetrahedra, of about 2.4 g/cm³ on average, which stands in for the glass but repeats with the cell. The middle of its widest cage is about 2.8 Å from the nearest atom. No bond dangles, and hydrogen closes both outer faces. The cell has four Si atoms that bond both to O and to the semiconductor, with which they are counted. They lie in one plane, and each has one O neighbour. It is from 256 networks that were annealed by switching bonds under a model of springs. Of the denser ones with this bonding, the learned potential PET-MAD picked and annealed four of low energy, and r²SCAN's energies chose among those. A real interface has many local structures, and this is only one. It was relaxed in r²SCAN with its top free, and its outer atoms at both ends are held from then on. Two dozen coolings of 3 ps with PET-MAD, which began at 700 to 1900 K, reached no lower structure (by more than 0.015 eV, once r²SCAN had relaxed the nearest).", "definitions": "The segregation energy is that of the cell with H on the lowest site found at the interface, less that with it on the lowest found in one side's interior, both as an interstitial. It is negative where the dopant prefers the interface, which reaches from about 2.8 Å under the boundary to 2.9 Å over it. The boundary is the height at which Si, below, meets SiO₂. The energies in sites count from that lowest site at the interface. Every cell is neutral and has one dopant, so in an interior too the dopants form a sheet. Its carriers can pass to the other side, 1 to 2 nm away, so that reference isn't a bulk crystal's at a set Fermi level. The shift, or potential step, is the rise that the dopant gives to the bands of SiO₂ against those of Si, from the electrostatic potential at each side's deep atoms. H was also tried in place of O or Si, with DFT only where the potential put that near the lowest. Sites that replace different atoms are compared at the chemical potentials that the crystals Si and SiO₂ set, which is the oxygen-poor limit, with silica or germania in the quartz form.", "warnings": ["Some of these results are doubtful; see the notes after them."], "dopant_density_in_1e14_per_cm2": 1.95, "segregation_energy_eV": {"from the interior of Si": {"r2SCAN": -0.4, "HSE06": -0.37}, "from the interior of SiO₂": {"r2SCAN": null, "HSE06": null}}, "potential_step_eV": {"r2SCAN": -0.02, "HSE06": -0.03}, "lowest_site_at_the_interface": {"relaxed_in": "r2SCAN", "place": "the interface", "sort": "as an interstitial", "height_over_the_boundary_A": 0.7, "neighbours": "1 Si at 1.50 Å", "largest_move_of_another_atom_A": 0.8}, "partition_energy_eV": {"inside SiO₂ less inside Si": {"r2SCAN": null, "HSE06": null}}, "at_a_lower_density_in_r2SCAN": {"dopant_density_in_1e14_per_cm2": 0.65, "segregation_energy_eV": {"from the interior of Si": -0.3, "from the interior of SiO₂": null}, "potential_step_eV": 0.0, "neighbours_at_the_interface": "1 Si at 1.50 Å"}, "over_all_sorts_of_site_in_r2SCAN": {"lowest_sort": {"at the interface": "in place of O", "inside Si": "as an interstitial"}, "segregation_energy_eV": {"from the interior of Si": -0.98}, "potential_step_eV": -0.21}, "sites": [{"relaxed_in": "r2SCAN", "place": "the interior of Si", "sort": "as an interstitial", "height_over_the_boundary_A": -13.7, "neighbours": "2 Si at 1.60 Å", "counts_as_the_interface": false, "energy_eV": {"r2SCAN": 0.49}}, {"relaxed_in": "r2SCAN", "place": "the interior of Si", "sort": "as an interstitial", "height_over_the_boundary_A": -12.2, "neighbours": "2 Si at 1.63 Å", "counts_as_the_interface": false, "energy_eV": {"r2SCAN": 0.4, "HSE06": 0.37}}, {"relaxed_in": "r2SCAN", "place": "the interface", "sort": "as an interstitial", "height_over_the_boundary_A": -2.6, "neighbours": "2 Si at 1.65 to 1.75 Å", "moment_muB": {"r2SCAN": 1.0}, "counts_as_the_interface": true, "energy_eV": {"r2SCAN": 0.2}, "potential_step_eV": {"r2SCAN": -0.01}}, {"relaxed_in": "r2SCAN", "place": "the interface", "sort": "as an interstitial", "height_over_the_boundary_A": 0.1, "neighbours": "1 Si at 1.50 Å", "moment_muB": {"r2SCAN": 1.0}, "counts_as_the_interface": true, "energy_eV": {"r2SCAN": 0.24}, "potential_step_eV": {"r2SCAN": -0.01}}, {"relaxed_in": "r2SCAN", "place": "the interface", "sort": "as an interstitial", "height_over_the_boundary_A": 0.7, "neighbours": "1 Si at 1.50 Å", "largest_move_of_another_atom_A": 0.8, "counts_as_the_interface": true, "energy_eV": {"r2SCAN": 0.0, "HSE06": 0.0}, "potential_step_eV": {"r2SCAN": -0.02, "HSE06": -0.03}}, {"relaxed_in": "r2SCAN", "place": "the interface", "sort": "as an interstitial", "height_over_the_boundary_A": 0.9, "neighbours": "1 Si at 1.51 Å", "largest_move_of_another_atom_A": 0.7, "moment_muB": {"r2SCAN": 1.0}, "counts_as_the_interface": true, "energy_eV": {"r2SCAN": 0.28}, "potential_step_eV": {"r2SCAN": 0.28}}, {"relaxed_in": "r2SCAN", "place": "the interface", "sort": "in place of O", "height_over_the_boundary_A": 1.1, "neighbours": "1 Si at 1.48 Å", "replaces_atom": 113, "moved_off_that_site_A": 0.5, "moment_muB": {"r2SCAN": 1.0}, "counts_as_the_interface": true, "energy_eV": {"r2SCAN": -0.55}, "potential_step_eV": {"r2SCAN": -0.24}}, {"relaxed_in": "r2SCAN", "place": "the interface", "sort": "in place of O", "height_over_the_boundary_A": 1.2, "neighbours": "1 Si at 1.48 Å", "replaces_atom": 125, "moved_off_that_site_A": 0.5, "moment_muB": {"r2SCAN": 1.0}, "counts_as_the_interface": true, "energy_eV": {"r2SCAN": -0.58, "HSE06": -0.68}, "potential_step_eV": {"r2SCAN": -0.21, "HSE06": -0.21}}, {"relaxed_in": "r2SCAN", "place": "the interior of SiO₂", "sort": "as an interstitial", "height_over_the_boundary_A": 9.0, "neighbours": "none within bonding distance", "moment_muB": {"r2SCAN": 1.0}, "counts_as_the_interface": false, "energy_eV": {"r2SCAN": 1.06}}, {"relaxed_in": "r2SCAN", "place": "the interior of SiO₂", "sort": "as an interstitial", "height_over_the_boundary_A": 9.5, "neighbours": "none within bonding distance", "moment_muB": {"r2SCAN": 1.0}, "counts_as_the_interface": false, "energy_eV": {"r2SCAN": 1.06, "HSE06": 0.94}}], "change_in_an_electrons_potential_energy": {"about": "In r²SCAN, with the dopant on that lowest site: the median over the other atoms in slices of 4 Å, against the deep atoms of Si.", "height_over_the_boundary_A": [-29, -26, -22, -18, -14, -11, -6, -2, 2, 6, 10, 13], "eV": [0.0, 0.0, 0.0, 0.0, 0.0, 0.0, 0.0, -0.03, -0.01, -0.02, -0.02, -0.02]}, "why_null": ["For r²SCAN's segregation energy from SiO₂, HSE06's segregation energy from SiO₂, r²SCAN's partition energy, HSE06's partition energy and the lower density's energy from SiO₂: such values for the interior of SiO₂ missed measurements by 2.5 eV or more, so the calculated energies in the oxide are given only in sites."], "structures": {"about": "Cartesian positions in Å, both relaxed in r²SCAN. The doped one has the lowest site at the interface, and began with the dopant displaced on a site that was already among the lowest. Atoms count from 1.", "cell": [[7.6995, 0.0, 0.0], [-3.8497, 6.668, 0.0], [0.0, 0.0, 59.3645]], "boundary_z": 37.83, "held_atoms": [73, 74, 75, 76, 77, 78, 79, 80, 81, 82, 83, 84, 85, 87, 95, 97, 102, 103, 104, 105, 106, 133, 135, 136, 137], "clean": ["Si -0.003 0.026 36.989", "Si 1.909 3.301 36.971", "Si -1.857 3.451 37.050", "Si -0.095 6.568 37.022", "Si 0.038 4.425 36.076", "Si 3.847 4.451 36.265", "Si 5.708 1.147 36.424", "Si 1.915 1.099 36.168", "Si 0.008 4.441 33.764", "Si 3.843 4.448 33.896", "Si 5.740 1.131 33.997", "Si 1.921 1.112 33.829", "Si 3.852 2.231 33.096", "Si 1.938 5.596 33.103", "Si -1.942 5.554 33.063", "Si -0.036 2.196 33.088", "Si 3.852 2.227 30.738", "Si 1.931 5.580 30.741", "Si -1.939 5.557 30.711", "Si -0.023 2.209 30.729", "Si 7.694 0.002 29.917", "Si 1.913 3.341 29.978", "Si 5.767 3.334 29.932", "Si 3.845 0.005 29.950", "Si 7.693 0.003 27.568", "Si 1.916 3.339 27.609", "Si 5.768 3.335 27.578", "Si 3.845 0.004 27.591", "Si -0.004 4.449 26.805", "Si 3.838 4.444 26.799", "Si 5.766 1.114 26.792", "Si 1.921 1.120 26.804", "Si -0.004 4.448 24.446", "Si 3.841 4.445 24.442", "Si 5.767 1.114 24.437", "Si 1.921 1.117 24.445", "Si 3.843 2.225 23.651", "Si 1.918 5.559 23.653", "Si -1.931 5.560 23.663", "Si -0.005 2.226 23.657", "Si 3.845 2.225 21.294", "Si 1.920 5.558 21.296", "Si -1.930 5.559 21.303", "Si -0.004 2.225 21.299", "Si -0.004 0.002 20.513", "Si 1.919 3.336 20.510", "Si -1.929 3.337 20.513", "Si 3.844 0.002 20.512", "Si -0.003 0.002 18.155", "Si 1.921 3.336 18.153", "Si -1.928 3.336 18.155", "Si 3.845 0.001 18.154", "Si -0.004 4.447 17.367", "Si 3.846 4.447 17.368", "Si 5.771 1.113 17.369", "Si 1.921 1.113 17.367", "Si -0.003 4.447 15.009", "Si 3.847 4.447 15.010", "Si 5.772 1.113 15.011", "Si 1.922 1.113 15.010", "Si 3.847 2.224 14.224", "Si 1.922 5.558 14.224", "Si -1.928 5.558 14.223", "Si -0.003 2.224 14.224", "Si 3.848 2.223 11.867", "Si 1.923 5.558 11.867", "Si -1.927 5.557 11.866", "Si -0.002 2.223 11.867", "Si 7.698 0.001 11.080", "Si 1.923 3.335 11.080", "Si 5.773 3.335 11.080", "Si 3.848 0.001 11.080", "Si 0.000 0.000 8.728", "Si 1.925 3.334 8.728", "Si -1.925 3.334 8.728", "Si 3.850 0.000 8.728", "Si 0.000 4.445 7.942", "Si 3.850 4.445 7.942", "Si 5.775 1.111 7.942", "Si 1.925 1.111 7.942", "H 0.000 4.445 6.457", "H 3.850 4.445 6.457", "H 5.775 1.111 6.457", "H 1.925 1.111 6.457", "Si 2.287 1.168 51.659", "Si 2.491 3.436 44.731", "Si 1.581 5.508 50.801", "Si 3.311 1.171 46.487", "Si -0.495 3.458 43.922", "Si 3.984 6.159 40.111", "Si -1.504 6.296 43.937", "Si 6.313 1.844 46.240", "Si -1.431 3.344 48.886", "Si 3.271 2.044 42.216", "Si -0.104 3.111 51.699", "Si 1.782 3.826 40.104", "Si 3.868 3.603 50.452", "Si -0.815 6.386 49.168", "Si 3.232 6.323 44.504", "Si -0.975 5.029 39.561", "Si 6.200 1.301 42.102", "H -1.187 3.105 52.683", "H 4.755 4.374 51.335", "H 2.774 0.407 52.812", "H 2.295 6.449 51.670", "O 2.065 0.166 50.391", "O 0.715 6.342 49.714", "O -0.356 0.714 45.705", "O -2.202 5.630 40.468", "O 1.002 3.012 44.299", "O 2.234 2.674 41.144", "O 4.702 1.626 41.550", "O -0.373 6.230 38.627", "O 2.866 2.672 46.100", "O 1.775 3.212 38.610", "O 2.524 5.002 45.069", "O -0.909 2.472 47.642", "O 3.476 3.057 43.483", "O 0.186 0.079 38.617", "O 0.293 4.436 40.406", "O 2.616 4.533 50.013", "O 2.847 0.781 47.976", "O -1.190 4.918 48.621", "O -3.062 5.897 43.852", "O -1.621 3.825 38.657", "O -0.893 2.714 42.561", "O -0.567 5.029 43.649", "O 2.921 4.956 40.202", "O 2.675 0.153 45.421", "O 4.912 1.086 46.415", "O 6.100 0.307 43.385", "O -1.481 3.035 45.142", "O 0.621 4.569 51.729", "O 2.603 0.710 42.792", "O 3.382 2.294 51.261", "O 0.907 1.902 52.067", "O -0.637 2.844 50.195", "O 4.677 3.134 49.123", "O 7.243 0.670 41.044"], "doped": ["Si -0.025 0.004 36.992", "Si 1.786 3.289 36.984", "Si -2.424 3.121 37.586", "Si -0.120 6.535 37.001", "Si -0.073 4.384 36.089", "Si 3.779 4.426 36.289", "Si 5.705 1.108 36.356", "Si 1.892 1.085 36.175", "Si 0.000 4.428 33.786", "Si 3.856 4.427 33.921", "Si 5.753 1.123 33.963", "Si 1.919 1.103 33.835", "Si 3.852 2.219 33.094", "Si 1.949 5.574 33.118", "Si -1.940 5.544 33.066", "Si -0.025 2.192 33.072", "Si 3.851 2.218 30.737", "Si 1.933 5.562 30.750", "Si -1.940 5.548 30.714", "Si -0.016 2.202 30.719", "Si 7.693 -0.009 29.918", "Si 1.918 3.332 29.967", "Si 5.768 3.325 29.932", "Si 3.848 -0.007 29.957", "Si 7.694 -0.008 27.568", "Si 1.920 3.330 27.602", "Si 5.769 3.326 27.578", "Si 3.848 -0.007 27.596", "Si -0.003 4.440 26.804", "Si 3.842 4.435 26.795", "Si 5.767 1.104 26.794", "Si 1.924 1.109 26.806", "Si -0.002 4.440 24.446", "Si 3.844 4.437 24.439", "Si 5.769 1.105 24.438", "Si 1.924 1.108 24.446", "Si 3.845 2.217 23.651", "Si 1.920 5.551 23.653", "Si -1.929 5.552 23.661", "Si -0.003 2.218 23.659", "Si 3.846 2.218 21.295", "Si 1.921 5.552 21.296", "Si -1.928 5.553 21.301", "Si -0.003 2.218 21.300", "Si -0.003 -0.004 20.513", "Si 1.921 3.330 20.510", "Si -1.928 3.330 20.513", "Si 3.846 -0.005 20.511", "Si -0.002 -0.003 18.155", "Si 1.922 3.331 18.153", "Si -1.927 3.331 18.155", "Si 3.847 -0.004 18.153", "Si -0.003 4.442 17.367", "Si 3.847 4.442 17.368", "Si 5.772 1.108 17.369", "Si 1.922 1.108 17.367", "Si -0.002 4.443 15.009", "Si 3.848 4.443 15.010", "Si 5.773 1.109 15.011", "Si 1.923 1.109 15.010", "Si 3.848 2.221 14.224", "Si 1.923 5.555 14.224", "Si -1.927 5.555 14.223", "Si -0.002 2.221 14.223", "Si 3.849 2.222 11.867", "Si 1.924 5.556 11.867", "Si -1.926 5.556 11.866", "Si -0.001 2.221 11.866", "Si 7.698 -0.001 11.080", "Si 1.923 3.333 11.080", "Si 5.773 3.333 11.080", "Si 3.848 -0.001 11.080", "Si 0.000 0.000 8.728", "Si 1.925 3.334 8.728", "Si -1.925 3.334 8.728", "Si 3.850 0.000 8.728", "Si 0.000 4.445 7.942", "Si 3.850 4.445 7.942", "Si 5.775 1.111 7.942", "Si 1.925 1.111 7.942", "H 0.000 4.445 6.457", "H 3.850 4.445 6.457", "H 5.775 1.111 6.457", "H 1.925 1.111 6.457", "Si 2.287 1.168 51.659", "Si 2.496 3.435 44.730", "Si 1.581 5.508 50.801", "Si 3.315 1.168 46.486", "Si -0.490 3.455 43.914", "Si 4.017 6.167 40.102", "Si -1.500 6.294 43.937", "Si 6.318 1.845 46.238", "Si -1.431 3.345 48.886", "Si 3.276 2.046 42.216", "Si -0.104 3.111 51.699", "Si 1.811 3.848 40.114", "Si 3.868 3.603 50.452", "Si -0.814 6.387 49.168", "Si 3.237 6.322 44.510", "Si -0.881 5.103 39.579", "Si 6.203 1.293 42.107", "H -1.187 3.105 52.683", "H 4.755 4.374 51.335", "H 2.774 0.407 52.812", "H 2.295 6.449 51.670", "O 2.065 0.166 50.391", "O 0.715 6.342 49.715", "O -0.349 0.713 45.711", "O -2.151 5.684 40.438", "O 1.008 3.014 44.296", "O 2.240 2.676 41.144", "O 4.706 1.622 41.555", "O -0.292 6.300 38.635", "O 2.868 2.666 46.098", "O 1.692 3.245 38.623", "O 2.532 5.001 45.076", "O -0.908 2.477 47.640", "O 3.482 3.061 43.482", "O 0.169 0.109 38.615", "O 0.373 4.549 40.471", "O 2.616 4.533 50.013", "O 2.850 0.781 47.976", "O -1.190 4.919 48.622", "O -3.059 5.898 43.853", "O -1.399 3.878 38.646", "O -0.879 2.706 42.552", "O -0.569 5.026 43.641", "O 3.021 4.908 40.170", "O 2.683 0.144 45.422", "O 4.917 1.086 46.414", "O 6.101 0.308 43.396", "O -1.475 3.030 45.134", "O 0.621 4.569 51.729", "O 2.604 0.714 42.797", "O 3.382 2.294 51.261", "O 0.907 1.902 52.067", "O -0.637 2.844 50.195", "O 4.677 3.134 49.123", "O 7.237 0.643 41.052", "H 4.315 2.501 38.553"]}, "notes_on_the_results": {"warnings": ["At the interface r²SCAN puts H 0.58 eV lower in place of O, so the main values aren't those of its lowest site."]}, "run_times": ["r²SCAN relaxation in our DFT code, 56 runs (139 to 140 atoms): 63 to 1,703 s each on 16 vCPUs (AMD EPYC, Intel Xeon).", "search of the dopant's sites with the learned potential PET-MAD (139 atoms): 513 s on 16 vCPUs (Intel Xeon).", "r²SCAN single point in our DFT code, 18 runs (2 to 140 atoms): 4 to 273 s each on 16 vCPUs (AMD EPYC).", "r²SCAN single point in our DFT code, 11 runs (139 to 418 atoms): 122 to 342 s each on 32 vCPUs (AMD EPYC).", "HSE06 single point in our DFT code, 8 runs (2 to 140 atoms): 7 to 154 s each on 16 vCPUs (AMD EPYC).", "HSE06 single point in our DFT code, 4 runs (139 to 140 atoms): 181 to 224 s each on 32 vCPUs (AMD EPYC).", "r²SCAN relaxation in our DFT code, 4 runs (417 to 418 atoms): 116 to 464 s each on 32 vCPUs (AMD EPYC).", "r²SCAN single point in our DFT code (418 atoms): 598 s on 60 vCPUs (Intel Xeon).", "r²SCAN band edges of a bulk crystal in our DFT code, 2 runs (2 atoms): 4 to 5 s each on 16 vCPUs (AMD EPYC).", "HSE06 band edges of a bulk crystal in our DFT code (2 atoms): 6 s on 16 vCPUs (AMD EPYC)."]}